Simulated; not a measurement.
{"title": "Selective deposition: binding and first reactions of Hf(OiPr)₄ [tetraisopropoxohafnium] on bare Ru(0001)", "notation": "A star marks what is bound to the surface. OiPr is isopropoxo.", "series": [{"series": "Selective deposition: Hf(OiPr)₄ [tetraisopropoxohafnium] on each surface", "what_changes": "the surface"}, {"series": "Selective deposition: each precursor on bare Ru(0001)", "what_changes": "the precursor"}], "method": {"slab": "The slab was cut from the bulk crystal, with 4 atomic layers. The lowest 2 are held at the bulk's places. Its pattern was then repeated in a wider cell. For this record DFT relaxed all but the 50 held atoms of the slab's 100 (Ru₁₀₀), in a periodic cell of 13.49 by 13.49 Å at 120° (1.57 nm²) that is 30 Å high.", "dft": "Plane-wave PAW DFT, with a cutoff of 540 eV (around which the plane waves fade out), a 3×3 mesh of k-points shifted from Γ by 0.5 and 0.5 of a step, Gaussian smearing of 0.2 eV and a dipole correction. Each gas is one molecule in a box, at the same cutoff. Structures were converged on r²SCAN+rVV10's own forces, to 0.03 eV/Å unless a doubt says otherwise, by our optimiser, in which a learned potential only chooses the next point. Each energy is then a single point with a search for lower electronic states, magnetic ones included. The values in optB88-vdW, rev-vdW-DF2 and RPBE are such single points on r²SCAN+rVV10's structures, and not those methods' own minima or saddles. RPBE has no dispersion term, so can put a state that dispersion binds, as it does a large adsorbed molecule, far too high.", "search_for_poses": "Poses of the whole molecule were proposed by the learned potential PET-MAD-S 1.6.0 and another learned potential, from 240 starts and by brief heating. DFT relaxed 6 of the lowest. The bound state is the lowest that stayed whole, of those and of the reactions' own starts, and a lower one may exist.", "search_for_reactions": "The sorts of reaction were chosen by rule, from the molecule's groups and the face's sites. Each was searched with the potential PET-MAD (PET-MAD-S 1.6, learned from r²SCAN without spin), with D3(BJ) added, from many docked starts at a few sites of each kind and from the lowest poses, by climbing from half-made bonds and by driving them. DFT followed the likeliest paths of the likeliest sorts, going by their tops and by how firmly their products are held. A product is its own path's, and a lower one may lie at another site. A saddle has a negative curvature in DFT, and was followed down on both sides. No barrier was searched for between the gas, the bound state and a path's own start. A lower path, or another reaction altogether, may exist.", "warnings": "The optimiser's points go through the program's interface for dynamics, which can warn of a trajectory's energy whenever the search jumps to an unrelated structure. A real change of electronic state at a given structure shows against its single point, and is then listed as a doubt.", "states": "All of these are r²SCAN+rVV10's, unless a key names another method. An atom's number is its place in the cell, and a bonded neighbour is any atom within about 1.3 times the sum of the covalent radii, which at a saddle can be a mere contact. Energies count from the surface before the step, with any arriving gas far away. An imaginary wavenumber is from DFT's curvature along a direction that the optimiser's model gave, so its size is a lower limit. Where a molecule has no bound empty level, its LUMO is a state of its box. A d band's centre is taken from 10 eV below the Fermi level to 5 eV above. The dipole is the whole cell's, and is positive where its positive end is on top. Lists of vibrations hold the other atoms still, and so can give a smaller imaginary one. Positions are those of the molecule and the atoms that hold it, with the vacuum along +z."}, "known_errors": ["This method's transition states missed our check against measurements: r²SCAN+rVV10 put 18 of 19, mostly of small molecules on silicon and metals, lower against the gas than experiments do, and was off by 0.38 eV on average (76% of their mean size, or 3.7 decades in a rate at 250 °C), and rev-vdW-DF2 by 0.30 eV (59%). A second check judged r²SCAN+rVV10's mean errors by pass marks that we fixed beforehand. Its measurements are mostly of small molecules, and its desorptions mostly of weakly bound ones, near 200 K. The 55 free-energy barriers to desorption from metals were 22% off, mostly too high, which passes, but is no better than guessing one value for all (rev-vdW-DF2 was 30% off, mostly too low, and misses). Without Au and Ag r²SCAN+rVV10's error is 32%, which would miss. The 31 on bare oxides and graphite were 18% off, which passes (rev-vdW-DF2 was 29% off, and misses). The 20 prefactors of desorption were 1.5 decades off, mostly too high, which only just passes, but is no better than guessing one value for all. The 16 free-energy barriers to a first reaction on metals were 26% off, mostly too low, which misses (rev-vdW-DF2 was 26% off, mostly too low, and misses). The 14 free-energy barriers to a layer's decomposition on metals were 51% off, mostly too high, which misses, and is no better than guessing one value for all (rev-vdW-DF2 was 50% off, and misses). The worst was four times too high, in a perfect layer that left its fragments no free site, and 3 more layers gave no value. The 10 chances that a precursor reacts at a collision were 4.2 decades off, too high in 8, which misses, and is no better than guessing one value for all (rev-vdW-DF2 was 4.0 decades off, too high in 8, and misses). About half of those references are our estimates from the dose that saturates a face, whereas the calculation is for its best site. The 12 chances that H₂ or CH₄ reacts at a collision with a metal were 1.6 decades off, too high in 12, which passes (rev-vdW-DF2 was 1.0 decades off, too high in 10, and passes). The 43 full layers' densities were 27% off, which misses. On metals the outcome was right for 42 of 43 molecules that react on heating, and 18 of 27 that leave whole, which misses. Another 5 of its slowest cases hadn't ended. No rate was checked for a precursor of Mo, Ru or Hf, on a native oxide, or for any precursor on a layer.", "In r²SCAN+rVV10, 39 bound states moved by 0.02 eV on average (1% of the binding), and by 0.2 eV at most. The tops of 34 fastest reactions moved by 0.11 eV (11% of the barrier): four were lower by 0.1 to 0.5 eV, and three were higher, the worst by 0.8 and 1.2 eV. Once a slower reaction's top fell by 0.5 eV, which made it the fastest. Both searches share their potentials and their rules for sites, so they can miss the same path.", "Outside the rates, energies are electronic ones, extrapolated to no smearing, with no zero-point, thermal or entropy terms and no spin–orbit coupling. They hold for this slab and coverage, and the slab's size wasn't varied for this case.", "The face is one ideal slab, without steps, defects or impurities other than any that its description names, and it carries one such molecule in each cell.", "These are calculated steps on ideal slabs, and no forecast of whether or where a film grows, even where the methods agree. A rule that we built on such steps called 22 of 50 published cases of selective deposition rightly (44%), where always saying “no selectivity” gets 25."], "binding": {"value": {"quantity": "adsorption energy, which is negative where it binds. With its sign turned it's the barrier to desorption, if none lies in the way of adsorption", "eV": {"r²SCAN+rVV10": -3.5, "optB88-vdW": -2.9, "rev-vdW-DF2": -2.71, "RPBE": 0.97}, "agreement": "The slab's 3 methods with dispersion agree on the sign, and span 0.79 eV, or 23% of r²SCAN+rVV10's value. RPBE, without dispersion, has the opposite sign to r²SCAN+rVV10."}, "relaxed_poses_above_the_lowest_in_r²SCAN+rVV10_eV": "0.00, 0.04, 0.06, 0.10, 0.19, 0.76. These are the relaxations' own energies, before any search for a lower magnetic state.", "held_by": "4 bonds between its Hf and the face's Ru and 3 bonds between its O and the face's Ru", "shortest_distances_Å": {"its Hf to the face's Ru": 2.63, "its O to the face's Ru": 2.14}, "its_most_stretched_bond": "Hf–O, by 12%", "states": {"the surface alone": {"bonded_neighbours_Å": {"Ru78": "9 Ru at 2.57 to 2.70", "Ru99": "9 Ru at 2.57 to 2.70"}, "bader_charges_e": {"Ru78": -0.06, "Ru99": -0.06}, "work_function_eV": 5.14, "d_band_centres_from_the_fermi_level_eV": {"Ru78": -1.65, "Ru99": -1.65}, "dipole_e_Å": 0.04}, "the free molecule": {"bonded_neighbours_Å": {"Hf101": "O116 1.92, O127 1.92, O138 1.92, O105 1.92"}, "bader_charges_e": {"Hf101": 2.64}, "homo_lumo_gap_eV": {"r²SCAN+rVV10": 5.94}}, "the bound molecule": {"bonded_neighbours_Å": {"Ru78": "9 Ru at 2.55 to 2.87, Hf101 2.63", "Ru99": "O105 2.14, 9 Ru at 2.57 to 2.87, Hf101 2.96", "Hf101": "O116 1.92, O105 2.05, O127 2.12, O138 2.14, Ru78 2.63, Ru99 2.96, Ru79 3.24, Ru98 3.32"}, "bader_charges_e": {"Ru78": -0.39, "Ru99": 0.1, "Hf101": 2.38, "sum over the atoms from the gas": -0.18}, "work_function_eV": 3.79, "dipole_e_Å": 1.2}}, "vibrations": {"method": "r²SCAN+rVV10, harmonic, with imaginary wavenumbers written as negative", "moving_atoms": "C12H28HfO4", "zero_point_energy_less_the_reactants_eV": -0.08, "wavenumbers_per_cm": [3138, 3107, 3103, 3101, 3100, 3099, 3097, 3095, 3093, 3089, 3075, 3071, 3067, 3056, 3053, 3039, 3023, 3015, 2998, 2997, 2992, 2953, 2951, 2936, 2845, 2838, 2607, 2597, 1496, 1486, 1481, 1475, 1473, 1470, 1469, 1465, 1463, 1460, 1457, 1449, 1444, 1442, 1440, 1414, 1395, 1393, 1391, 1378, 1376, 1373, 1368, 1365, 1353, 1350, 1347, 1334, 1327, 1315, 1289, 1273, 1182, 1178, 1176, 1162, 1151, 1147, 1145, 1142, 1121, 1115, 1109, 1102, 1022, 971, 951, 944, 935, 934, 933, 917, 916, 909, 908, 888, 860, 857, 838, 829, 560, 552, 542, 528, 462, 452, 437, 432, 424, 411, 407, 403, 371, 341, 314, 289, 281, 278, 274, 261, 255, 254, 249, 239, 219, 212, 196, 185, 166, 153, 131, 129, 118, 112, 108, 106, 94, 87, 83, 72, 67, 61, 52, 45, 34, 31, 22]}, "positions_Å": "Ru78 6.77 0.85 12.25; Ru79 4.06 0.80 12.37; Ru98 8.09 -1.54 12.39; Ru99 5.33 -1.63 12.32; Hf101 6.19 -0.03 14.66; C102 5.44 -3.65 15.95; C103 4.48 -2.83 15.13; C104 3.32 -2.25 15.91; O105 5.16 -1.79 14.44; H106 4.91 -4.44 16.48; H107 5.96 -3.02 16.68; H108 6.18 -4.11 15.30; H109 4.03 -3.52 14.36; H110 3.68 -1.56 16.67; H111 2.74 -3.04 16.39; H112 2.65 -1.70 15.23; C113 8.40 2.72 16.25; C114 7.85 1.53 17.02; C115 7.20 1.94 18.33; O116 6.92 0.83 16.21; H117 7.60 3.42 16.00; H118 8.87 2.40 15.32; H119 9.15 3.25 16.85; H120 8.68 0.84 17.25; H121 6.75 1.08 18.82; H122 6.42 2.68 18.15; H123 7.94 2.37 19.00; C124 2.16 1.21 15.63; C125 3.45 1.86 15.18; C126 4.18 2.57 16.29; O127 4.29 0.91 14.53; H128 2.34 0.52 16.46; H129 1.70 0.64 14.81; H130 1.44 1.97 15.95; H131 3.18 2.64 14.42; H132 4.48 1.86 17.06; H133 5.07 3.06 15.91; H134 3.53 3.33 16.74; C135 10.11 -0.88 15.43; C136 8.84 -1.69 15.52; C137 9.14 -3.18 15.48; O138 7.90 -1.31 14.51; H139 9.91 0.19 15.30; H140 10.73 -1.21 14.57; H141 10.73 -1.02 16.31; H142 8.35 -1.46 16.47; H143 8.23 -3.78 15.49; H144 9.77 -3.46 16.33; H145 9.72 -3.42 14.57"}, "reactions": [{"sort": "scission of one of its C–H bonds", "equation": "Hf(OiPr)₄ → C₁₂H₂₇HfO₄* + H*, by C–H scission", "reacting_bonds": {"where_the_path's_search_began": "at a C bonded to two C, one H and one O, over one Ru atom", "bonds_to_break": ["C125–H131"], "pairs_that_the_search_drew_together": ["H131–Ru83", "C125–Ru83"]}, "outcome": "One saddle was found on the path.", "values": [{"quantity": "barrier, from the bound molecule to the highest saddle", "eV": {"r²SCAN+rVV10": 0.7, "optB88-vdW": 0.77, "rev-vdW-DF2": 0.66, "RPBE": 0.54}, "agreement": "The slab's 3 methods with dispersion span 0.11 eV, or 16% of r²SCAN+rVV10's value."}, {"quantity": "energy of the highest saddle, from the reactants apart", "eV": {"r²SCAN+rVV10": -2.8, "optB88-vdW": -2.13, "rev-vdW-DF2": -2.05, "RPBE": 1.51}, "agreement": "The slab's 3 methods with dispersion agree on the sign, and span 0.75 eV, or 27% of r²SCAN+rVV10's value. RPBE, without dispersion, has the opposite sign to r²SCAN+rVV10."}, {"quantity": "reaction energy with all the products on the surface, from the reactants apart", "eV": {"r²SCAN+rVV10": -3.67, "optB88-vdW": -2.91, "rev-vdW-DF2": -2.85, "RPBE": 0.81}, "agreement": "The slab's 3 methods with dispersion agree on the sign, and span 0.82 eV, or 22% of r²SCAN+rVV10's value. RPBE, without dispersion, has the opposite sign to r²SCAN+rVV10."}], "states": [{"state": "the path's start", "is": "a minimum", "energy_eV": -3.45, "lengths_Å": {"C125–H131": 1.12, "H131–Ru83": 2.04, "C125–Ru83": 3.02}, "bonded_neighbours_Å": {"Ru83": "9 Ru at 2.55 to 2.76", "C125": "H131 1.12, O127 1.43, C126 1.51, C124 1.51", "H131": "C125 1.12"}, "bader_charges_e": {"Ru83": -0.04, "C125": 0.55, "H131": -0.05, "sum over the atoms from the gas": -0.03}, "work_function_eV": 3.5, "dipole_e_Å": 1.45, "other_bonds_since_the_reactants": "Ru86–Hf101, Ru86–O105, Ru87–Hf101, Ru87–O127, Ru91–Hf101 and Ru91–O138 formed"}, {"state": "the saddle", "is": "a saddle", "energy_eV": -2.8, "lengths_Å": {"C125–H131": 1.48, "H131–Ru83": 1.63, "C125–Ru83": 2.38}, "imaginary_wavenumber_per_cm": 867, "bonded_neighbours_Å": {"Ru83": "H131 1.63, C125 2.38, 9 Ru at 2.62 to 2.75", "C125": "O127 1.43, C126 1.51, C124 1.52, Ru83 2.38", "H131": "Ru83 1.63"}, "bader_charges_e": {"Ru83": 0.03, "C125": 0.4, "H131": -0.03, "sum over the atoms from the gas": -0.14}, "work_function_eV": 3.51, "dipole_e_Å": 1.44, "other_bonds_since_the_reactants": "Ru86–Hf101, Ru86–O105, Ru87–Hf101, Ru87–O127, Ru91–Hf101 and Ru91–O138 formed"}, {"state": "the path's end", "is": "a minimum", "energy_eV": -3.67, "lengths_Å": {"C125–H131": 2.57, "H131–Ru83": 1.84, "C125–Ru83": 2.17}, "bonded_neighbours_Å": {"Ru83": "H131 1.84, C125 2.17, 9 Ru at 2.61 to 2.78", "C125": "O127 1.45, C126 1.52, C124 1.52, Ru83 2.17", "H131": "Ru83 1.84, Ru79 1.86, Ru78 1.91"}, "bader_charges_e": {"Ru83": 0.16, "C125": 0.32, "H131": -0.27, "sum over the atoms from the gas": -0.51}, "work_function_eV": 3.6, "dipole_e_Å": 1.36, "other_bonds_since_the_reactants": "Ru78–H131, Ru79–H131, Ru86–Hf101, Ru86–O105, Ru87–Hf101, Ru87–O127, Ru91–Hf101 and Ru91–O138 formed"}], "vibrations_at_its_top": {"method": "r²SCAN+rVV10, harmonic, with imaginary wavenumbers written as negative", "moving_atoms": "C12H28HfO4Ru", "zero_point_energy_less_the_reactants_eV": -0.21, "wavenumbers_per_cm": [3110, 3107, 3104, 3104, 3100, 3098, 3094, 3093, 3092, 3087, 3081, 3079, 3067, 3062, 3054, 3032, 3021, 3017, 3001, 3001, 2989, 2987, 2981, 2945, 2944, 2663, 2657, 2038, 1501, 1488, 1485, 1480, 1476, 1474, 1473, 1471, 1464, 1463, 1461, 1459, 1458, 1455, 1452, 1440, 1399, 1393, 1392, 1391, 1381, 1377, 1376, 1375, 1363, 1354, 1333, 1332, 1283, 1282, 1186, 1183, 1182, 1179, 1161, 1146, 1145, 1144, 1142, 1110, 1106, 1097, 1031, 1008, 961, 950, 938, 936, 934, 926, 923, 914, 907, 906, 862, 856, 853, 798, 562, 551, 531, 528, 525, 500, 491, 485, 447, 432, 428, 411, 409, 385, 371, 362, 305, 297, 283, 277, 266, 264, 252, 237, 237, 233, 228, 205, 196, 188, 170, 152, 144, 135, 125, 113, 106, 104, 99, 92, 87, 81, 73, 68, 64, 54, 49, 45, 37, 33, 24, -868]}, "positions_Å": {"the saddle": "Ru83 5.39 3.11 12.39; Ru86 9.51 5.42 12.37; Ru87 6.66 5.41 12.35; Ru91 8.08 7.86 12.38; Hf101 7.95 6.09 14.82; C102 11.26 6.65 15.97; C103 11.06 5.37 15.20; C104 11.17 4.10 16.01; O105 9.79 5.39 14.54; H106 12.26 6.67 16.42; H107 10.51 6.75 16.76; H108 11.18 7.51 15.29; H109 11.84 5.32 14.40; H110 10.40 4.07 16.78; H111 12.15 4.04 16.49; H112 11.06 3.23 15.36; C113 6.23 5.78 18.50; C114 7.66 6.14 18.14; C115 8.66 5.25 18.87; O116 7.85 6.03 16.75; H117 5.52 6.38 17.92; H118 6.04 5.96 19.56; H119 6.04 4.73 18.29; H120 7.85 7.19 18.42; H121 9.68 5.53 18.62; H122 8.51 4.21 18.59; H123 8.53 5.34 19.95; C124 6.75 2.85 15.47; C125 5.73 3.67 14.68; C126 4.45 3.91 15.44; O127 6.33 4.94 14.40; H128 6.99 3.38 16.40; H129 7.67 2.71 14.90; H130 6.36 1.86 15.72; H131 5.30 2.48 13.90; H132 4.67 4.39 16.40; H133 3.77 4.55 14.87; H134 3.93 2.97 15.63; C135 8.58 9.89 15.94; C136 7.42 9.26 15.20; C137 6.20 8.97 16.05; O138 7.88 8.06 14.56; H139 9.41 10.08 15.25; H140 8.92 9.23 16.73; H141 8.27 10.85 16.37; H142 7.10 9.97 14.39; H143 5.42 8.49 15.45; H144 5.80 9.90 16.45; H145 6.47 8.31 16.89", "the path's end": "Ru78 6.77 0.74 12.31; Ru79 4.01 0.76 12.32; Ru83 5.42 3.16 12.45; Ru86 9.52 5.42 12.37; Ru87 6.67 5.43 12.32; Ru91 8.08 7.87 12.38; Hf101 7.99 6.15 14.85; C102 11.30 6.64 15.95; C103 11.08 5.36 15.19; C104 11.20 4.09 16.00; O105 9.80 5.38 14.54; H106 12.30 6.66 16.38; H107 10.56 6.74 16.75; H108 11.21 7.50 15.28; H109 11.86 5.31 14.38; H110 10.43 4.07 16.78; H111 12.18 4.03 16.46; H112 11.07 3.22 15.35; C113 6.24 5.75 18.44; C114 7.68 6.15 18.15; C115 8.67 5.26 18.88; O116 7.92 6.09 16.77; H117 5.54 6.36 17.86; H118 6.01 5.88 19.50; H119 6.08 4.70 18.18; H120 7.83 7.19 18.47; H121 9.69 5.56 18.67; H122 8.54 4.22 18.57; H123 8.51 5.31 19.96; C124 6.77 2.93 15.23; C125 5.76 3.78 14.49; C126 4.47 3.89 15.28; O127 6.33 5.11 14.40; H128 6.97 3.36 16.22; H129 7.74 2.87 14.69; H130 6.42 1.90 15.36; H131 5.36 1.53 13.32; H132 4.68 4.22 16.31; H133 3.79 4.62 14.83; H134 3.95 2.93 15.31; C135 8.58 9.94 15.94; C136 7.43 9.30 15.19; C137 6.21 9.01 16.04; O138 7.89 8.11 14.55; H139 9.41 10.12 15.25; H140 8.92 9.27 16.73; H141 8.28 10.89 16.38; H142 7.12 10.01 14.39; H143 5.43 8.53 15.43; H144 5.80 9.95 16.43; H145 6.47 8.36 16.88"}}, {"sort": "scission of its Hf–OiPr bond", "equation": "Hf(OiPr)₄ → Hf(OiPr)₃* + OiPr*", "reacting_bonds": {"where_the_path's_search_began": "with the molecule's Hf brought to a Ru atom bonded to nine Ru, and its O to a Ru atom bonded to nine Ru", "bonds_to_break": ["Hf101–O116"], "pairs_that_the_search_drew_together": ["Hf101–Ru76", "O116–Ru80"]}, "outcome": "One saddle was found on the path. The product has a lower form, which a learned potential found and DFT relaxed, and the way to it wasn't calculated. The reaction energy is that form's.", "doubts": ["Some of these results are doubtful; see the notes after them."], "values": [{"quantity": "barrier, from the bound molecule to the highest saddle", "eV": {"r²SCAN+rVV10": 0.59, "optB88-vdW": 0.56, "rev-vdW-DF2": 0.53, "RPBE": 0.32}, "agreement": "The slab's 3 methods with dispersion span 0.06 eV, or 10% of r²SCAN+rVV10's value."}, {"quantity": "energy of the highest saddle, from the reactants apart", "eV": {"r²SCAN+rVV10": -2.91, "optB88-vdW": -2.33, "rev-vdW-DF2": -2.18, "RPBE": 1.3}, "agreement": "The slab's 3 methods with dispersion agree on the sign, and span 0.73 eV, or 25% of r²SCAN+rVV10's value. RPBE, without dispersion, has the opposite sign to r²SCAN+rVV10."}, {"quantity": "reaction energy with all the products on the surface, from the reactants apart", "eV": {"r²SCAN+rVV10": -3.37, "optB88-vdW": -2.84, "rev-vdW-DF2": -2.68, "RPBE": 0.68}, "agreement": "The slab's 3 methods with dispersion agree on the sign, and span 0.69 eV, or 20% of r²SCAN+rVV10's value. RPBE, without dispersion, has the opposite sign to r²SCAN+rVV10."}], "states": [{"state": "the saddle", "is": "a saddle", "energy_eV": -2.91, "lengths_Å": {"Hf101–O116": 3.51, "Hf101–Ru76": 2.61, "O116–Ru80": 2.01}, "imaginary_wavenumber_per_cm": 96, "bonded_neighbours_Å": {"Ru76": "9 Ru at 2.58 to 2.81, Hf101 2.61", "Ru80": "O116 2.01, 9 Ru at 2.59 to 2.76", "Hf101": "O127 1.92, O138 1.99, O105 2.01, Ru76 2.61, Ru97 3.00, Ru96 3.01", "O116": "C114 1.39, Ru80 2.01"}, "bader_charges_e": {"Ru76": -0.43, "Ru80": 0.25, "Hf101": 2.29, "O116": -1.09, "sum over the atoms from the gas": -0.15}, "work_function_eV": 3.75, "dipole_e_Å": 1.23, "other_bonds_since_the_reactants": "Ru84–H120, Ru96–Hf101, Ru96–O105, Ru97–Hf101 and Ru97–O138 formed"}, {"state": "the settled product", "bonded_neighbours_Å": {"Ru76": "9 Ru at 2.58 to 2.81, Hf101 2.60", "Ru80": "9 Ru at 2.56 to 2.73", "Hf101": "O127 1.92, O138 1.99, O105 2.01, Ru76 2.60, Ru96 2.96, Ru97 2.98", "O116": "C114 1.44, Ru84 2.16, Ru83 2.16, Ru79 2.17"}, "bader_charges_e": {"Ru76": -0.43, "Ru80": -0.05, "Hf101": 2.26, "O116": -1.09}, "work_function_eV": 3.74, "dipole_e_Å": 1.24}], "notes_on_the_results": {"doubts": ["At the saddle none of the step's own bonds is clearly forming or breaking: each is either well beyond a bond's length or little changed by the unstable mode, in which O116 moves most. So it's either a very loose saddle or that of another motion on the way, such as a group's turning. Values that rest on it are this path's, and a better path may lie lower."]}}], "rates": {"about": "Rates are by transition-state theory, from each named method's energies on r²SCAN+rVV10's structures, with a value for each temperature. The spread is the range of the methods' logarithms. rev-vdW-DF2 and optB88-vdW are close kin, so their agreement shows little. Gases are ideal, with their translation, rigid rotation, symmetry number and spin. Calculated vibrations are r²SCAN+rVV10's harmonic ones, of the whole molecule and of the surface's light atoms that it engages. A small imaginary one counts as real, and any under 50 cm⁻¹ is raised to that. Estimated vibrations come from a rule of ours, which turns a gas's rigid motions into soft vibrations and is fitted to calculated ones, so their prefactors are only typical ones. On 919 calculated states, most of them outside that fit, it misses the free energy's thermal part by 12% on average (about 13-fold in a rate at 280 °C), and by far more with bulky ligands, so it's shifted to match a like calculated state where there is one. Every site is taken to cover 0.2 nm², to match the calculated one, to ignore its neighbours and to trap each molecule that strikes it while it's empty. Desorption follows from that by detailed balance. “At once” marks a constant over kT/h, about 10¹³ s⁻¹, where this theory fails and no spread is given. A reaction's rate is how fast an unreacted site is converted for good, if that were its only reaction. A product can fall back until its by-product leaves, or until a further step uses it up, which is assumed to take a second. Only the time that a site spends unreacted is counted, so a rate can exceed that step's. An H atom that splits off an arriving molecule on a metal is assumed not to return. The rate includes the wait for a molecule, so it can't exceed the collisions, and methods that all reach that limit may still differ on the barrier. Tunnelling, other conformers and a weakly bound molecule's free gliding are left out, so the spread isn't the whole error. These are single steps on an ideal face, and not rates of growth.", "celsius": [150, 250, 350, 450], "gas_pressure_Pa": 10, "log10_collisions_with_a_site_per_second": [4.1, 4.1, 4.0, 4.0], "the_whole_molecule": {"vibrations": "calculated", "entropy_of_adsorption_J_per_mol_K_at_250_C_and_1_bar": -277, "desorption": {"log10_prefactor_per_second_at_250_C": 22.3, "arrhenius_activation_energy_eV_at_250_C": {"r²SCAN+rVV10": 3.54, "rev-vdW-DF2": 2.75, "optB88-vdW": 2.93}, "log10_rate_constant_per_second": {"r²SCAN+rVV10": [-19.9, -11.8, -6.3, -2.4], "rev-vdW-DF2": [-10.5, -4.2, 0.0, 3.1], "optB88-vdW": [-12.7, -6.0, -1.5, 1.8], "spread": [9.4, 7.6, 6.3, 5.5]}}, "log10_share_of_sites_taken_if_it_did_not_react": {"r²SCAN+rVV10": [0.0, 0.0, 0.0, 0.0], "rev-vdW-DF2": [0.0, 0.0, 0.0, 0.0], "optB88-vdW": [0.0, 0.0, 0.0, 0.0], "spread": [0.0, 0.0, 0.0, 0.0]}}, "reactions": [{"equation": "Hf(OiPr)₄ → C₁₂H₂₇HfO₄* + H*, by C–H scission", "note": "By r²SCAN+rVV10 at 150 °C its H could return within a second, so its rate holds only if that H is carried off.", "vibrations": "calculated and estimated", "over_its_transition_state_from_the_bound_molecule": {"log10_prefactor_per_second_at_250_C": 13.8, "arrhenius_activation_energy_eV_at_250_C": {"r²SCAN+rVV10": 0.61, "rev-vdW-DF2": 0.57, "optB88-vdW": 0.68}, "log10_rate_constant_per_second": {"r²SCAN+rVV10": [6.5, 7.9, 8.9, 9.6], "rev-vdW-DF2": [7.0, 8.3, 9.2, 9.8], "optB88-vdW": [5.7, 7.2, 8.3, 9.1], "spread": [1.3, 1.1, 0.9, 0.7]}}, "log10_reverse_rate_constant_per_second": {"r²SCAN+rVV10": [3.2, 4.9, 6.2, 7.0], "rev-vdW-DF2": [4.0, 5.6, 6.7, 7.5], "optB88-vdW": [4.1, 5.7, 6.8, 7.6], "spread": [0.9, 0.8, 0.6, 0.6]}, "log10_chance_that_a_colliding_molecule_reacts_before_it_leaves": {"r²SCAN+rVV10": [0.0, 0.0, 0.0, 0.0], "rev-vdW-DF2": [0.0, 0.0, 0.0, 0.0], "optB88-vdW": [0.0, 0.0, 0.0, 0.0], "spread": [0.0, 0.0, 0.0, 0.0]}, "log10_rate_per_site_per_second_if_it_were_the_only_reaction": {"r²SCAN+rVV10": [4.1, 4.1, 4.0, 4.0], "rev-vdW-DF2": [4.1, 4.1, 4.0, 4.0], "optB88-vdW": [4.1, 4.1, 4.0, 4.0], "spread": [0.0, 0.0, 0.0, 0.0]}}, {"equation": "Hf(OiPr)₄ → Hf(OiPr)₃* + OiPr*", "note": "By r²SCAN+rVV10 at 150 °C its product mostly falls back, so its rate rests on the assumed further step, and would be higher if that is quicker, as when its parts move apart on the metal or one of them desorbs.", "vibrations": "calculated", "over_its_transition_state_from_the_bound_molecule": {"log10_prefactor_per_second_at_250_C": 13.2, "log10_rate_constant_per_second": {"r²SCAN+rVV10": [6.3, 7.6, 8.5, 9.1], "rev-vdW-DF2": [7.0, 8.1, 8.9, 9.5], "optB88-vdW": [6.6, 7.8, 8.7, 9.3], "spread": [0.7, 0.5, 0.4, 0.4]}}, "log10_rate_per_site_per_second_if_it_were_the_only_reaction": {"r²SCAN+rVV10": [-0.7, -0.3, -0.1, 0.1], "rev-vdW-DF2": [0.5, 0.6, 0.8, 0.8], "optB88-vdW": [0.1, 0.4, 0.5, 0.6], "spread": [1.2, 0.9, 0.9, 0.7]}}]}, "run_times": ["placing of the adsorbate's starts, by geometry alone: 16 s on 4 vCPUs (AMD EPYC).", "relaxations with a learned potential, and not DFT, 2 runs (145 atoms): 1 to 43 s each on one shared H100.", "anneals by molecular dynamics, and relaxations with a learned potential, and not DFT, 3 runs (145 atoms): 31 to 85 s each on one shared H100.", "search for poses with the learned potential PET-MAD-S 1.6.0 and D3 (145 atoms): 2,888 s on 16 vCPUs (AMD EPYC).", "r²SCAN+rVV10 relaxation, with the learned potential PET-MAD choosing the steps, 9 runs (100 to 145 atoms): 138 to 1,639 s each on 32 vCPUs (AMD EPYC, Intel Xeon).", "r²SCAN+rVV10 single point, with a search for lower electronic states, 10 runs (100 to 145 atoms): 888 to 4,360 s each on 32 vCPUs (AMD EPYC, Intel Xeon).", "r²SCAN+rVV10 relaxation of a molecule in the DFT code, with the learned potential PET-MAD choosing the steps (45 atoms): 133 s on 16 vCPUs (AMD EPYC).", "r²SCAN+rVV10 single point of a molecule in the DFT code, with a search for lower electronic states (45 atoms): 87 s on 16 vCPUs (AMD EPYC).", "search for the step's paths with the learned potential PET-MAD and D3(BJ), 2 runs (145 atoms): 4,279 to 9,012 s each on 16 vCPUs (AMD EPYC).", "r²SCAN+rVV10 search for saddles and their ends in the DFT code, with the learned potential PET-MAD choosing the steps, 2 runs (145 atoms): 9,206 to 21,361 s each on 32 vCPUs (AMD EPYC, Intel Xeon).", "rev-vdW-DF2 single point of a molecule in the DFT code, with a search for lower electronic states (45 atoms): 51 s on 16 vCPUs (AMD EPYC).", "optB88-vdW single point of a molecule in the DFT code, with a search for lower electronic states (45 atoms): 54 s on 16 vCPUs (AMD EPYC).", "RPBE single point of a molecule in the DFT code, with a search for lower electronic states (45 atoms): 47 s on 16 vCPUs (AMD EPYC).", "rev-vdW-DF2 single point, with a search for lower electronic states, 3 runs (100 to 145 atoms): 540 to 2,137 s each on 32 vCPUs (AMD EPYC, Intel Xeon).", "optB88-vdW single point, with a search for lower electronic states, 3 runs (100 to 145 atoms): 659 to 1,376 s each on 32 vCPUs (AMD EPYC, Intel Xeon).", "RPBE single point, with a search for lower electronic states, 3 runs (100 to 145 atoms): 604 to 1,877 s each on 32 vCPUs (AMD EPYC, Intel Xeon).", "rev-vdW-DF2 single points on 3 structures in the DFT code, with a search for lower electronic states, 2 runs (145 atoms): 1,958 to 2,121 s each on 32 vCPUs (AMD EPYC).", "optB88-vdW single points on 3 structures in the DFT code, with a search for lower electronic states, 2 runs (145 atoms): 1,653 to 5,701 s each on 32 vCPUs (AMD EPYC, Intel Xeon).", "RPBE single points on 3 structures in the DFT code, with a search for lower electronic states, 2 runs (145 atoms): 2,246 to 2,446 s each on 32 vCPUs (AMD EPYC, Intel Xeon).", "r²SCAN+rVV10 force constants by finite differences in the DFT code, 17 runs (100 to 145 atoms): 967 to 20,869 s each on 32 vCPUs (AMD EPYC, Intel Xeon).", "r²SCAN+rVV10 force constants by finite differences in the DFT code, 2 runs (45 atoms): 2,015 to 2,165 s each on 16 vCPUs (AMD EPYC)."]}